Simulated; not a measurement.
{"formula": "Bi2S3", "space_group": "Pnma", "property": "refractive index and optical absorption", "method": {"name": "r²SCAN+rVV10 by independent particles, moved to HSE06's gap, without excitons, local fields, phonons or spin–orbit coupling", "program": "our DFT code", "known_error": "In our tests on 54 crystals with direct gaps over 1.2 eV, it missed the refractive index measured below the gap by 3% on average, while Abbe numbers were about a quarter too high, and absorption near the edge was often only half the measured."}, "notes": ["Local fields would lower the index and the absorption most for light polarised perpendicular to its layers. In our tests on four layered semiconductors, that index less the one within the layers was 0.2 to 0.6 too high, so a large birefringence may be half the real one, and a small one many times too small or of the wrong sign. If p, d or f levels of Bi form a band edge, spin–orbit coupling mixes them, which can brighten a weak or forbidden transition, though not one that parity forbids, and can shrink the spread between polarisations.", "The onsets share the error of HSE06's gap. In our tests on 56 compounds of Tl, Pb or Bi, HSE06 without spin–orbit coupling missed the measured gap by 0.5 eV on average, and was usually too wide.", "Coordinates of k are in the reciprocal axes of the conventional cell.", "The remaining notes are on the crystal's structure and ground state.", "Without spin–orbit coupling, the gap in r²SCAN+rVV10 of a compound of Pb, Bi or Po can be far wider than the real one, as it is in PbTe and Bi₂Te₃.", "With spin–orbit coupling a gap in r²SCAN+rVV10 is usually too narrow, so it needn't be nearer the real one than the gap without."], "caution": "Some of these results are doubtful; see the notes after them.", "values": {"refractive_index_at_long_wavelengths": 3.43, "electronic_permittivity": 11.7, "refractive_index_at_589_nm": 4.15, "refractive_index_at_589_nm_by_polarisation": {"along a": 3.84, "along b": 4.21, "along c": 4.38}, "birefringence_at_long_wavelengths": 0.284, "birefringence_at_589_nm": 0.537, "abbe_number": null, "onset_of_direct_absorption_at_1_per_μm_eV": 2.17, "onset_above_band_gap_eV": 0.19, "onset_of_direct_absorption_at_10_per_μm_eV": 2.43, "direct_absorption_at_589_nm_per_μm": 0.58, "efficiency_of_an_ideal_solar_cell_0.5_μm_thick_by_direct_absorption_percent": 18.5}, "measured": ["The measured optical gap is 1.26 eV, at room temperature, by diffuse reflectance, on a powder, taken here to be of the form with space group Pnma (Chen et al., Frontiers of Physics, 2019).", "A measured optical gap includes the effect of vibrations, which usually narrow it, by as much as 1 eV in the widest gaps. The exciton's binding lowers it too, and only some calculations include that. It can lie above a calculated one where the gap is indirect or forbidden, or where it is read from a Tauc plot, which depends on the kind of transition that is assumed.", "Measured: electronic permittivity 10.9 (orthorhombic)."], "structure": {"cell": {"a": 11.361, "b": 3.987, "c": 11.076}, "sites": [["Bi", "4c", 0.0132, 0.25, 0.1742], ["Bi", "4c", 0.3393, 0.25, 0.9672], ["S", "4c", 0.0491, 0.25, 0.6286], ["S", "4c", 0.2141, 0.25, 0.3067], ["S", "4c", 0.3784, 0.25, 0.5573]], "relaxed_in": "r²SCAN+rVV10", "starting_structure": "a measured one from the Crystallography Open Database"}, "ground_state": {"method": "r²SCAN+rVV10", "program": "our DFT code", "energy_above_hull_meV_per_atom": 0, "magnetic_order": "none"}, "notes_on_the_results": {"notes": ["Every transition is moved up by 0.36 eV, which makes the least direct gap 2.01 eV, as in HSE06. The band gap in HSE06 is 1.98 eV, and without phonons nothing is absorbed between the two.", "The transition across r²SCAN+rVV10's least direct gap, at a point near k = (0, 0, 0.18), is weak: its Kane energy 2|p|²/m is 0.16 eV, as a mean over polarisations (0.47 along a, 0.00 along b and 0.00 along c). The first transition at that point whose mean Kane energy is 1 eV or more lies 0.28 eV higher.", "Some polarisation reaches 1 per μm at 2.06 eV, and at 2.36 eV all of them do, a spread of 0.31 eV. By axis, it is first reached at 2.06 eV along a, 2.36 eV along b and 2.16 eV along c.", "Up to 9 eV, the mean ε₂, smoothed, has a peak of 25 at 4.0 eV.", "Light of 589 nm lies above the direct gap, so the index there is the real part of a complex one, which we haven't tested and which can change fast with the wavelength. The mean index rises by 0.7808 from 656 to 486 nm, for an Abbe number of 4.0, which doesn't count, since the crystal absorbs at or near those wavelengths.", "Sunlight (AM1.5G) offers 15.0 mA/cm² above the band gap of 1.98 eV, of which a film 500 nm thick on a mirror, with no reflection at its front, absorbs 12.0. With only the radiative loss of a perfect absorber with that gap, a film's efficiency would be 18.5%.", "Spin–orbit coupling, which is left out, narrows the least direct gap by 0.53 eV, and may move the onsets by as much. The absorption at 589 nm could then be much stronger. A solar cell's efficiency could be far from this one.", "The remaining notes are on the crystal's structure and ground state.", "Only estimates put some other structures of this formula higher, so one may still be lower. They rest partly on a stored DFT result in ABINIT's r²SCAN, shifted by a fit to the scale of our DFT code's r²SCAN+rVV10, and partly on a structure that a learned potential relaxed, and DFT didn't."]}, "run_times": {"this_property": ["Our DFT code, HSE06 single point with band energies (20 atoms, 24 k-points, bands at 5 k-points): 3.1 min on 32 vCPUs (AMD EPYC).", "Our DFT code, r²SCAN+rVV10 single point with independent-particle optics, 2 runs (20 atoms, 32 k-points): 46 s (1 k-point for the optics, 35 empty bands) and 21 min (92 empty bands) on 4 vCPUs.", "Together these used 3.1 vCPU-hours."]}}